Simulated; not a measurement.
{"formula": "VNiP", "space_group": "Pnma", "property": "relaxed structure and formation energy", "method": {"name": "r²SCAN", "program": "dft", "known_error": "On magnetic metals in our tests, it missed measured formation enthalpies by 0.08 eV per atom and volumes by 2% on average. Its competing phases and elements may have used any of our builds. Put on one zero, their energies agreed within 0.13 meV per atom in nine of ten, but about one magnetic run in fifty ended in another state."}, "notes": ["A learned potential took the relaxation's first steps, and DFT finished it. No distortion of lower symmetry was looked for, except any that an order of spins or orbitals brings, so the crystal may be unstable against one.", "The hull is built from a list of measured and predicted phases of these elements, in the same method. Most of those were relaxed by a learned potential and then loosely by DFT, which in a few left the potential's cell as it was.", "In our tests the cohesive energies of 22 transition metals missed by 0.4 eV per atom on average, and a compound carries its elements' errors in proportion.", "The states at the Fermi level are averaged over about 0.1 eV.", "The formation energy is relative to bcc V, ferromagnetic fcc Ni and black P (measured enthalpies usually start from red P or else from white P, which lies higher)."], "caution": "Some of these results are doubtful; see the notes after them.", "structure": {"cell": {"a": 5.85, "b": 3.515, "c": 6.807}, "sites": [["V", "4c", 0.0273, 0.25, 0.1686], ["Ni", "4c", 0.1437, 0.25, 0.5649], ["P", "4c", 0.2654, 0.25, 0.8748]], "relaxed_in": "r²SCAN", "before_relaxation": {"source": "a calculated one from the Materials Project", "space_group": "Pnma", "cell": {"a": 5.848, "b": 3.492, "c": 6.838}, "sites": [["V", "4c", 0.0255, 0.25, 0.1632], ["Ni", "4c", 0.1459, 0.25, 0.5666], ["P", "4c", 0.2674, 0.25, 0.8732]]}}, "values": {"formation_energy_eV_per_atom": -0.829, "energy_above_hull_meV_per_atom": 0, "cohesive_energy_eV_per_atom": 5.07, "band_gap_eV": 0.0, "states_at_fermi_level_per_eV_per_atom": 0.5, "unenhanced_sommerfeld_coefficient_mJ_per_K2_per_mol_of_atoms": 1.17, "density_g_per_cm3": 6.67, "volume_Å3_per_atom": 11.66, "magnetic_order": "antiferromagnetic", "kind_of_order_is_decided_in_this_method": true, "net_moment_μB_per_formula_unit": 0.0, "dimensions_of_bonding": 3, "is_polar": false, "nearest_neighbours_Å": {"Ni–P": 2.23, "V–P": 2.44}, "neighbours": {"V": "5 P (1 at 2.44, 2 at 2.47 and 2 at 2.56 Å), 6 Ni at 2.70 to 2.78 Å and 4 V (2 at 2.91 and 2 at 3.13 Å)", "Ni": "4 P (1 at 2.23 and 3 at 2.25 Å), 2 Ni at 2.59 Å and 6 V at 2.70 to 2.78 Å [NiP₄ tetrahedron, angles 98 to 118°]", "P": "4 Ni (1 at 2.23 and 3 at 2.25 Å) and 5 V (1 at 2.44, 2 at 2.47 and 2 at 2.56 Å)"}, "lowest_mixture_of_other_formulas": [{"formula": "V5Ni4P4", "space_group": "I4/m", "share_of_atoms": 0.542, "formation_energy_eV_per_atom": -0.809, "structure_is_by_analogy": true}, {"formula": "V3Ni4P4", "space_group": "Pm", "share_of_atoms": 0.458, "formation_energy_eV_per_atom": -0.771, "structure_is_by_analogy": true}], "energy_above_that_mixture_meV_per_atom": -38}, "notes_on_the_results": {"notes": ["Through its 5 P, V shares edges with 6 V and 6 Ni, and corners with 8 V (V–P–V 136 to 139°) and 8 Ni. Through its 4 P, Ni shares edges with 6 V and 2 Ni, and corners with 8 V and 8 Ni (Ni–P–Ni 103 to 128°).", "Another structure of this formula, one built by analogy with a form of MnNiP, in space group P-62m, lies 18 meV per atom above the crystal.", "The relaxed crystal is itself among the listed phases, one from the Materials Project, and the Materials Project or the COD lists a sample in its space group.", "Only some starts reach its moments, and DFT often gives such a metal moments that the real one lacks, so this one's may not be real."]}, "run_times": {"relaxation_and_ground_state": ["r²SCAN single point, 16 runs: from 9 s (12 atoms, 60 k-points, spin-polarised) to 1.9 min (24 atoms, 336 k-points, spin-polarised) on 4 vCPUs, summing to 9.6 min.", "r²SCAN single point, 4 runs (spin-polarised, light settings): from 3 s (12 atoms, 320 k-points) to 4 s (24 atoms, 180 k-points) on one H100 GPU, summing to 14 s.", "r²SCAN single point, 10 runs (spin-polarised, light settings): from 8 s (12 atoms, 320 k-points) to 97 s (24 atoms, 160 k-points) on 16 vCPUs, summing to 5.5 min.", "r²SCAN relaxation, 4 runs (12 atoms, 280 k-points, spin-polarised): from 2.3 min (10 steps) to 5.5 min (8 steps) on 4 vCPUs, summing to 14 min.", "r²SCAN relaxation, 2 runs (24 atoms, 160 k-points, spin-polarised, 7 steps): 39 to 56 s each on 16 vCPUs.", "r²SCAN single point (12 atoms, 320 k-points, spin-polarised, light settings): 64 s on 16 vCPUs (AMD EPYC).", "r²SCAN single point (12 atoms, 320 k-points, spin-polarised, light settings): 23 min on 4 vCPUs (AMD EPYC 7R43).", "r²SCAN single point with band energies (24 atoms, 336 k-points, bands at 260 k-points, spin-polarised): 61 s on 16 vCPUs (AMD EPYC).", "Together these used 5.6 vCPU-hours and 14 s of an H100."]}}